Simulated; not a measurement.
{"series": "Responses to fields and strains: Fluorite oxides with 1 Ba on cation sites and 1 anion vacancy, in a cell of 32 formula units, as a (001) film at +1% strain", "what_changes": "the host", "about": "These values are gathered from the members' own records, and the series may have further members that aren't given here. A pair of members is compared in the methods that have both. The methods disagree on it if two put it in opposite orders, each by more than any stated margin, and it's otherwise too close to tell if one is within that margin. Signs are counted likewise. A percentage is null where the mean size is within the margin. Agreement between methods doesn't show that they're right.", "quantities": [{"quantity": "the polar phase's static permittivity normal to the film", "methods_and_checks": ["DFT, for one domain at 0 K, from structures that the learned potential PET-MAD proposed. Each functional has its own relaxations. Against measurements, the static permittivity of stress-free cells in r²SCAN+rVV10 had errors of −31 to +145% (8 values) in HfO2 and its alloys and −11 to +27% (6 values) in ZrO2 and its alloys."], "members": [{"member": "Hf0.5Zr0.5O2", "r²SCAN+rVV10": 25.8, "r²SCAN": 26.9, "PBEsol": 26.7, "LDA": 24.9}, {"member": "HfO2", "r²SCAN+rVV10": 23.1, "r²SCAN": 24.2, "PBEsol": 24.2, "LDA": 22.5}, {"member": "ZrO2", "r²SCAN+rVV10": 28.6, "r²SCAN": 29.8, "PBEsol": 29.5, "LDA": 27.4}], "agreement": {"margin": 0.3, "all methods": {"on_each_member's_sign": {"agree": 3, "disagree": 0}, "on_each_pair's_order": {"agree": 3, "disagree": 0}}, "r²SCAN against r²SCAN+rVV10": {"on_each_member's_sign": {"agree": 3, "disagree": 0}, "on_each_pair's_order": {"agree": 3, "disagree": 0}, "mean_difference": 1.13, "mean_absolute_difference_as_percent_of_the_mean_size": 4.4, "mean_absolute_difference_in_changes_between_members_as_percent_of_their_mean_size": 1.8}, "PBEsol against r²SCAN+rVV10": {"on_each_member's_sign": {"agree": 3, "disagree": 0}, "on_each_pair's_order": {"agree": 3, "disagree": 0}, "mean_difference": 0.967, "mean_absolute_difference_as_percent_of_the_mean_size": 3.7, "mean_absolute_difference_in_changes_between_members_as_percent_of_their_mean_size": 3.6}, "LDA against r²SCAN+rVV10": {"on_each_member's_sign": {"agree": 3, "disagree": 0}, "on_each_pair's_order": {"agree": 3, "disagree": 0}, "mean_difference": -0.9, "mean_absolute_difference_as_percent_of_the_mean_size": 3.5, "mean_absolute_difference_in_changes_between_members_as_percent_of_their_mean_size": 10.9}}}, {"quantity": "the polar phase's e33, in C/m²", "methods_and_checks": ["DFT, for one domain at 0 K, from structures that the learned potential PET-MAD proposed. Each functional has its own relaxations. Signs are for an axis along the polarisation, as counted from the fluorite structure. This quantity wasn't checked against measurements in HfO2 or ZrO2."], "members": [{"member": "Hf0.5Zr0.5O2", "r²SCAN+rVV10": -1.8, "r²SCAN": -1.71, "PBEsol": -1.71, "LDA": -1.88}, {"member": "HfO2", "r²SCAN+rVV10": -1.7, "r²SCAN": -1.66, "PBEsol": -1.64, "LDA": -1.74}, {"member": "ZrO2", "r²SCAN+rVV10": -1.89, "r²SCAN": -1.75, "PBEsol": -1.8, "LDA": -2.03}], "agreement": {"margin": 0.015, "all methods": {"on_each_member's_sign": {"agree": 3, "disagree": 0}, "on_each_pair's_order": {"agree": 3, "disagree": 0}}, "r²SCAN against r²SCAN+rVV10": {"on_each_member's_sign": {"agree": 3, "disagree": 0}, "on_each_pair's_order": {"agree": 3, "disagree": 0}, "mean_difference": 0.09, "mean_absolute_difference_as_percent_of_the_mean_size": 5.0, "mean_absolute_difference_in_changes_between_members_as_percent_of_their_mean_size": 52.6}, "PBEsol against r²SCAN+rVV10": {"on_each_member's_sign": {"agree": 3, "disagree": 0}, "on_each_pair's_order": {"agree": 3, "disagree": 0}, "mean_difference": 0.08, "mean_absolute_difference_as_percent_of_the_mean_size": 4.5, "mean_absolute_difference_in_changes_between_members_as_percent_of_their_mean_size": 15.8}, "LDA against r²SCAN+rVV10": {"on_each_member's_sign": {"agree": 3, "disagree": 0}, "on_each_pair's_order": {"agree": 3, "disagree": 0}, "mean_difference": -0.0867, "mean_absolute_difference_as_percent_of_the_mean_size": 4.8, "mean_absolute_difference_in_changes_between_members_as_percent_of_their_mean_size": 52.6}}}, {"quantity": "the polar phase's d33 with its plane clamped, in pm/V", "methods_and_checks": ["DFT, for one domain at 0 K, from structures that the learned potential PET-MAD proposed. Each functional has its own relaxations. Signs are for an axis along the polarisation, as counted from the fluorite structure. This quantity wasn't checked against measurements in HfO2 or ZrO2."], "members": [{"member": "Hf0.5Zr0.5O2", "r²SCAN+rVV10": -5.14, "r²SCAN": -4.86, "PBEsol": -5.09, "LDA": -5.43}, {"member": "HfO2", "r²SCAN+rVV10": -4.66, "r²SCAN": -4.56, "PBEsol": -4.72, "LDA": -4.84}, {"member": "ZrO2", "r²SCAN+rVV10": -5.6, "r²SCAN": -5.12, "PBEsol": -5.51, "LDA": -6.06}], "agreement": {"margin": 0.05, "all methods": {"on_each_member's_sign": {"agree": 3, "disagree": 0}, "on_each_pair's_order": {"agree": 3, "disagree": 0}}, "r²SCAN against r²SCAN+rVV10": {"on_each_member's_sign": {"agree": 3, "disagree": 0}, "on_each_pair's_order": {"agree": 3, "disagree": 0}, "mean_difference": 0.287, "mean_absolute_difference_as_percent_of_the_mean_size": 5.6, "mean_absolute_difference_in_changes_between_members_as_percent_of_their_mean_size": 40.4}, "PBEsol against r²SCAN+rVV10": {"on_each_member's_sign": {"agree": 3, "disagree": 0}, "on_each_pair's_order": {"agree": 3, "disagree": 0}, "mean_difference": 0.0267, "mean_absolute_difference_as_percent_of_the_mean_size": 1.3, "mean_absolute_difference_in_changes_between_members_as_percent_of_their_mean_size": 16.0}, "LDA against r²SCAN+rVV10": {"on_each_member's_sign": {"agree": 3, "disagree": 0}, "on_each_pair's_order": {"agree": 3, "disagree": 0}, "mean_difference": -0.31, "mean_absolute_difference_as_percent_of_the_mean_size": 6.0, "mean_absolute_difference_in_changes_between_members_as_percent_of_their_mean_size": 29.8}}}, {"quantity": "the tetragonal phase's static permittivity normal to the film, with its fourfold axis in the film's plane", "methods_and_checks": ["DFT, for one domain at 0 K, from structures that the learned potential PET-MAD proposed. Each functional has its own relaxations. Against measurements, the static permittivity of stress-free cells in r²SCAN+rVV10 had errors of −31 to +145% (8 values) in HfO2 and its alloys and −11 to +27% (6 values) in ZrO2 and its alloys."], "members": [{"member": "Hf0.5Zr0.5O2", "note": "In every method the tetragonal cell has distorted with the cell's own period, and only 29 to 44% of the Hf and Zr that could have eight bonds keep them. That can halve its permittivity.", "r²SCAN": 43.3, "PBEsol": 56.8, "LDA": 38.0}, {"member": "HfO2", "note": "In every method the tetragonal cell has distorted with the cell's own period, and only 33 to 37% of the Hf and Zr that could have eight bonds keep them. That can halve its permittivity.", "r²SCAN+rVV10": 37.1, "PBEsol": 40.2, "LDA": 34.4}, {"member": "ZrO2", "note": "In every method the tetragonal cell has distorted with the cell's own period, and only 18 to 52% of the Hf and Zr that could have eight bonds keep them. That can halve its permittivity. The tetragonal phase's ions don't respond linearly to fields of ±1 MV/cm in r²SCAN+rVV10, so its linear values may hold only for much smaller ones.", "r²SCAN+rVV10": 46.0, "r²SCAN": 41.8, "PBEsol": 39.0, "LDA": 48.0}]}, {"quantity": "the monoclinic phase's static permittivity normal to the film, with its long axis (when stress-free) along the film's normal and its twofold axis in the film's plane", "methods_and_checks": ["DFT, for one domain at 0 K, from structures that the learned potential PET-MAD proposed. Each functional has its own relaxations. Against measurements, the static permittivity of stress-free cells in r²SCAN+rVV10 had errors of −31 to +145% (8 values) in HfO2 and its alloys and −11 to +27% (6 values) in ZrO2 and its alloys."], "members": [{"member": "Hf0.5Zr0.5O2", "r²SCAN+rVV10": 16.4, "r²SCAN": 17.1, "PBEsol": 17.2, "LDA": 16.1}, {"member": "HfO2", "r²SCAN+rVV10": 15.5, "r²SCAN": 16.2, "PBEsol": 16.3, "LDA": 15.3}, {"member": "ZrO2", "r²SCAN+rVV10": 17.5, "r²SCAN": 18.1, "PBEsol": 18.2, "LDA": 16.9}], "agreement": {"margin": 0.2, "all methods": {"on_each_member's_sign": {"agree": 3, "disagree": 0}, "on_each_pair's_order": {"agree": 3, "disagree": 0}}, "r²SCAN against r²SCAN+rVV10": {"on_each_member's_sign": {"agree": 3, "disagree": 0}, "on_each_pair's_order": {"agree": 3, "disagree": 0}, "mean_difference": 0.667, "mean_absolute_difference_as_percent_of_the_mean_size": 4.0, "mean_absolute_difference_in_changes_between_members_as_percent_of_their_mean_size": 5.0}, "PBEsol against r²SCAN+rVV10": {"on_each_member's_sign": {"agree": 3, "disagree": 0}, "on_each_pair's_order": {"agree": 3, "disagree": 0}, "mean_difference": 0.767, "mean_absolute_difference_as_percent_of_the_mean_size": 4.7, "mean_absolute_difference_in_changes_between_members_as_percent_of_their_mean_size": 5.0}, "LDA against r²SCAN+rVV10": {"on_each_member's_sign": {"agree": 3, "disagree": 0}, "on_each_pair's_order": {"agree": 3, "disagree": 0}, "mean_difference": -0.367, "mean_absolute_difference_as_percent_of_the_mean_size": 2.2, "mean_absolute_difference_in_changes_between_members_as_percent_of_their_mean_size": 20.0}}}]}